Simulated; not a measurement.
{"formula": "MgSnSb2", "space_group": "I-42d", "property": "point defect", "of": {"defect": "Fe on Sn's site"}, "method": {"name": "r²SCAN+rVV10 supercell at one k-point, searched from several starting structures in PBEsol, corrected for its size, and set against HSE06's band edges", "program": "VASP 6.6.1, with our DFT code for the band edges and the permittivity, and pydefect 0.10.1 for the correction", "known_error": "Twenty-nine levels of Ti to Cu, nearly all in tetrahedral semiconductors, were 0.2 eV from measured ones on average, but both in gaps of over 3.5 eV were 0.8 too high; formation energies were 0.5 eV off for Schottky and Frenkel pairs, nearly all in halides, and a like calculation of neutral oxygen vacancies was 0.8 eV off."}, "notes": ["Charges from +2 to −4 were calculated, in a supercell of 48 atoms whose images lie 12.2 Å apart. There, at one mean-value k-point, away from Γ, VASP relaxed 34 defect structures with PBEsol, and then, with r²SCAN+rVV10, the best at each charge that the defect held. A relaxation stops, often at its first step in the second functional, once it is predicted to gain under 4 meV more in the first or 8 meV in the second, and that gain is counted. One that runs out of steps may have up to 50 meV left. The size correction (after Kumagai and Oba) uses a static permittivity of 13.3 to 14.1 by axis.", "Only the nearest neighbours are listed, so longer bonds may be left out.", "The remaining notes are on the crystal's structure and ground state.", "Without spin–orbit coupling, a narrow gap in r²SCAN+rVV10 of a compound of Sb, Te, Hg or Tl can be too wide as well as too narrow.", "With spin–orbit coupling a gap in r²SCAN+rVV10 is usually too narrow, so it needn't be nearer the real one than the gap without."], "caution": "Some of these results are doubtful; see the notes after them.", "values": {"host_band_gap_eV": 1.02, "stable_charges": [0, -1, -2], "transition_levels": [{"charges": "0/-1", "above_valence_band_eV": 0.14, "below_conduction_band_eV": 0.88}, {"charges": "-1/-2", "above_valence_band_eV": 0.93, "below_conduction_band_eV": 0.1}], "formation_energy_with_fermi_level_at_valence_band_top_eV": {"0": 1.87, "-1": 2.01, "-2": 2.94, "-3": 4.54}, "formation_energy_with_fermi_level_in_mid_gap_eV": 1.5, "growth_for_these_energies": {"favours_the_defect": "most", "chemical_potentials_from_elements_at_0_K_eV": {"Fe": 0.0, "Sn": -0.03}, "in_equilibrium_with": ["the phases into which the crystal would decompose, in its place", "elemental Fe", "elemental Sb", "solid SnSb (structure by analogy)"]}, "unpaired_electrons": {"0": 4, "-1": 5, "-2": 4}}, "structure": {"cell": {"a": 6.538, "c": 12.842}, "sites": [["Mg", "4a", 0, 0, 0], ["Sn", "4b", 0, 0, 0.5], ["Sb", "8d", 0.249, 0.25, 0.125]], "relaxed_in": "r²SCAN+rVV10", "starting_structure": "a calculated one, made by putting other elements into a structure from the Materials Project or the Crystallography Open Database and relaxing it with the learned potential PET-OMat"}, "ground_state": {"method": "r²SCAN+rVV10", "program": "our DFT code", "energy_above_hull_meV_per_atom": 22, "magnetic_order": "none"}, "notes_on_the_results": {"notes": ["Aligned by the mean electrostatic potential, HSE06's valence-band top lies 0.16 eV below r²SCAN+rVV10's, and its conduction-band bottom 0.08 eV above r²SCAN+rVV10's, whose gap is 0.78 eV with the supercell's settings. These values leave out spin–orbit coupling, which narrows the ground state's gap by 0.18 eV. Unless it is said below, a deep level stays put while those edges move, so its depth changes by that edge's shift.", "At a charge of 0 the hole has a wide orbital made of the band's own states, so that hole's energy is counted from the valence-band top, and moves with it from r²SCAN to HSE06.", "At a charge of −2, with four unpaired electrons and 94% of the atoms' spin on one Fe, it has 4 Sb at 2.58 Å, where Sn had 4 Sb at 2.82 Å. At a charge of −1, with five unpaired electrons and 86% of the atoms' spin on one Fe, it has 4 Sb at 2.60 Å, where Sn had 4 Sb at 2.82 Å. At a charge of 0, with four unpaired electrons and 91% of the atoms' spin on one Fe, it has 4 Sb at 2.58 Å, where Sn had 4 Sb at 2.82 Å.", "These energies put the crystal 22 meV per atom above its competing phases of other formulas, which is within the functional's error, so it is taken as level with them, which narrows the chemical potentials' range or fixes them.", "Where Fe has a partly filled d or f shell, its levels are less sure, since r²SCAN misplaces such a shell. That near the conduction-band bottom, and at so high a charge, (−1/−2) may not lie in the gap at all, given the error of the correction for the cell's size.", "With the Fermi level at the valence-band top, the formation energy is 2.56 eV at a charge of +2, 2.05 eV at +1 and 6.58 eV at −4. By these runs those charges are never stable, and in a larger cell the defect may not keep them."]}, "run_times": {"this_property": ["Our DFT code, r²SCAN single point, 2 runs (8 atoms): 6 s (32 k-points) and 10 s (147 k-points) on 4 vCPUs.", "Our DFT code, r²SCAN single point with band energies, 3 runs (8 atoms, 75 k-points): from 5 s (bands at 4 k-points) to 23 s (bands at 61 k-points) on 4 vCPUs, summing to 37 s.", "Our DFT code, HSE06 single point with band energies (8 atoms, 75 k-points, bands at 2 k-points): 45 s on 16 vCPUs (AMD EPYC).", "Our DFT code, r²SCAN DFPT Γ-point phonons, permittivity and Born charges with their ground state (8 atoms, 75 k-points, further k-points of its own for the field's response): 1.9 min on 4 vCPUs (AMD EPYC 9R45).", "pydefect, finite-size charge corrections, 37 runs: 2 to 3 s each on 4 vCPUs (AMD EPYC), summing to 83 s.", "Its runs, timed or not, include those on the perfect crystal, and any on an element, but not those behind its hull of competing phases."]}}